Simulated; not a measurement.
{"formula": "SrCaTe2", "space_group": "R-3m", "property": "refractive index and optical absorption", "method": {"name": "r²SCAN+rVV10 by independent particles, moved to HSE06's gap, without excitons, local fields, phonons or spin–orbit coupling", "program": "dft", "known_error": "In our tests on 54 crystals with direct gaps over 1.2 eV, it missed the refractive index measured below the gap by 3% on average, while Abbe numbers were about a quarter too high, and absorption near the edge was often only half the measured."}, "notes": ["The onsets share the error of HSE06's gap. In our tests on 150 semiconductors to which it gave 1 to 4 eV, HSE06 missed the measured gap by 0.3 eV on average, and was up to about 1 eV too narrow in ionic ones.", "Coordinates of k are in the reciprocal axes of the conventional cell.", "The remaining notes are on the crystal's structure and ground state.", "The gap in r²SCAN+rVV10 is typically 20 to 30% too narrow, by our tests.", "With spin–orbit coupling a gap in r²SCAN+rVV10 is usually too narrow, so it needn't be nearer the real one than the gap without."], "caution": "Some of these results are doubtful; see the notes after them.", "structure": {"cell": {"a": 4.6, "c": 22.555}, "sites": [["Sr", "3a", 0, 0, 0], ["Ca", "3b", 0, 0, 0.5], ["Te", "6c", 0, 0, 0.2458]], "relaxed_in": "r²SCAN+rVV10", "starting_structure": "a calculated one from the Alexandria database"}, "values": {"refractive_index_at_long_wavelengths": 2.37, "electronic_permittivity": 5.62, "refractive_index_at_589_nm": 2.54, "birefringence_at_long_wavelengths": 0.003, "birefringence_at_589_nm": 0.005, "abbe_number": null, "onset_of_direct_absorption_at_1_per_μm_eV": 3.36, "onset_above_band_gap_eV": 1.01, "onset_of_direct_absorption_at_10_per_μm_eV": 3.44, "direct_absorption_at_589_nm_per_μm": 0, "efficiency_of_an_ideal_solar_cell_0.5_μm_thick_by_direct_absorption_percent": 1.3}, "ground_state": {"method": "r²SCAN+rVV10", "program": "dft", "energy_above_hull_meV_per_atom": 6, "magnetic_order": "none"}, "notes_on_the_results": {"notes": ["Every transition is moved up by 0.46 eV, which makes the least direct gap 3.36 eV, as in HSE06. The band gap in HSE06 is 2.34 eV, and without phonons nothing is absorbed between the two.", "The transition across r²SCAN+rVV10's least direct gap, at the zone-boundary point k = (0, 0.5, 1), is allowed: its Kane energy 2|p|²/m is 2.6 eV, as a mean over polarisations (1.3 across c and 5.2 along c). Another strong transition lies only 0.03 eV higher, and isn't counted.", "Up to 10 eV, the mean ε₂, smoothed, has peaks of 10 at 5.9 eV and 7.9 at 7.4 eV.", "The mean index rises by 0.1473 from 656 to 486 nm, for an Abbe number of 10.4, which doesn't count, since the crystal absorbs at or near those wavelengths.", "Sunlight (AM1.5G) offers 8.3 mA/cm² above the band gap of 2.34 eV, of which a film 500 nm thick on a mirror, with no reflection at its front, absorbs 0.7. With only the radiative loss of a perfect absorber with that gap, a film's efficiency would be 1.3%. That counts only direct absorption. With so indirect a gap a real film also absorbs with a phonon's help, as silicon does, and could be far more efficient.", "Spin–orbit coupling, which is left out, narrows the least direct gap by 0.24 eV, and may move the onsets by as much."]}, "run_times": {"this_property": ["HSE06 single point (4 atoms, 64 k-points): 10 s on 16 vCPUs (AMD EPYC).", "r²SCAN+rVV10 single point with independent-particle optics, 2 runs (4 atoms, 108 k-points): 11 s (1 k-point for the optics, 21 empty bands) and 2.3 min (35 empty bands) on 4 vCPUs (Intel Xeon).", "Together these used 13 vCPU-minutes."]}}